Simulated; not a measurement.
{"material": "amorphous Sm₀.₇Sr₀.₃O₁.₃₅ on 4H-SiC", "family": "amorphous insulators on GaN and silicon carbide", "design": {"channel": "4H-SiC", "host": "Sm", "guest": "Sr", "share": 0.3, "nitrogen": 0}, "what": "one periodic stack of amorphous Sm₀.₇Sr₀.₃O₁.₃₅ and 4H-SiC(0001), with two interfaces", "formula": "Sm26Sr11C120H24O62Si120", "method": "Quenched from the melt with the learned potential PET-MAD, and partly relaxed in r²SCAN (our DFT code) with the channel's inner planes held. The barriers use this stack's line-up, HSE06 edges for the channel, and dielectric-dependent PBE0 edges for the vibrating glass. The channel is two mirrored halves, whose backs are capped with hydrogen and face each other across a gap.", "check_against_measurements": {"summary": "Barriers for holes were compared with 18 photoemission values from three groups, mostly of simple oxides on GaN. A change of insulator within one group's values was 0.63 eV off, against 1.03 eV for predicting no change, but among the metal oxides alone it was hardly better than predicting no change. Barriers for electrons failed the same check (1.6 eV off, no better than no change), and oxynitrides, the interface's own dipole and the other properties are unchecked.", "properties": {"barrier for holes": {"bar": "missed, with an error in a change of 0.63 eV, where 0.5 was allowed and predicting no change gives 1.03", "least_change_taken_as_resolved": "0.65 eV"}}, "failed": {"barrier for electrons": "an error in a change of 1.63 eV, against a bar of 0.50 and 1.60 for predicting no change"}}, "known_limit": "Against 12 measured cases on GaN and SiC, ten of this method's conduction edges were within about 0.8 eV, as often high as low. MgO's was about 3 eV too low, and that of an oxide of Al and Ti 1.5 eV too high. So a change in the barrier for electrons between insulators was no better than predicting none. Where our DFT code holds a lanthanide's 4f shell in the core, it uses pslibrary's PAW files with an added f projector. That projector was set by agreement with VASP, so a repeat in VASP isn't wholly independent.", "caveats": ["The learned potential treated Sm as Y. DFT has Sm with its 4f shell in the core, so the edges leave out any 4f levels.", "By our own rule, a cell is partly crystallised if its cations' strongest Bragg peak is over half a perfect crystal's. Glassy ones have 0.15 to 0.4 of it, and some lie between.", "The hybrid's gaps of these glasses can miss those of real films by about 2 eV either way. Silica's is 9.9 eV against a measured 8.9 (Afanas'ev and Stesmans, 2000), and MgO's barriers on GaN are 2.3 eV for holes and 0.1 for electrons, against a measured 1.2 and 2.8 (Supardan and colleagues, 2019)."], "quench_ps": 13.8, "partly_crystallised": false, "strongest_bragg_peak_of_the_cations": 0.397, "barriers_ev": {"electrons": -0.603, "holes": 2.452}, "r2scan_gap_at_one_k_point_ev": 1.24, "largest_force_left_ev_angstrom": 0.233, "structure_from_learned_potential": {"lattice_angstrom": [[9.228, 5.328, 0.0], [-9.228, 5.328, 0.0], [0.0, 0.0, 45.533]], "sites_fractional": [["Si", 0.9967, 0.4985, 0.6043], ["Si", 0.1672, 0.8397, 0.6025], ["Si", 0.0013, 0.0041, 0.6022], ["Si", 0.1697, 0.3385, 0.6047], ["Si", 0.3346, 0.6691, 0.5946], ["Si", 0.3355, 0.1727, 0.603], ["Si", 0.5078, 0.5083, 0.6038], ["Si", 0.6698, 0.8401, 0.6024], ["Si", 0.4939, 0.0003, 0.6007], ["Si", 0.6657, 0.328, 0.6032], ["Si", 0.8337, 0.6675, 0.6033], ["Si", 0.837, 0.1678, 0.6006], ["C", 0.1657, 0.6687, 0.5892], ["C", 0.3311, 0.0042, 0.5874], ["C", 0.1683, 0.1724, 0.589], ["C", 0.3364, 0.5019, 0.5888], ["C", 0.501, 0.836, 0.5873], ["C", 0.5033, 0.3385, 0.589], ["C", 0.6699, 0.6724, 0.5888], ["C", 0.8351, 0.0014, 0.5873], ["C", 0.6662, 0.1641, 0.5876], ["C", 0.8323, 0.4995, 0.5892], ["C", 0.9995, 0.8347, 0.5884], ["C", 0.004, 0.3376, 0.5887], ["Si", 0.1656, 0.6668, 0.5464], ["Si", 0.3325, 0.0014, 0.5465], ["Si", 0.1667, 0.1677, 0.5473], ["Si", 0.3337, 0.4991, 0.5464], ["Si", 0.5009, 0.8343, 0.5457], ["Si", 0.501, 0.3344, 0.5474], ["Si", 0.6678, 0.6675, 0.5471], ["Si", 0.8339, 0.9999, 0.5464], ["Si", 0.6665, 0.1667, 0.5466], ["Si", 0.8327, 0.4994, 0.5474], ["Si", 0.9997, 0.8338, 0.547], ["Si", 0.0008, 0.334, 0.5472], ["C", 0.1667, 0.5, 0.5328], ["C", 0.3333, 0.8333, 0.5328], ["C", 0.1667, 1.0, 0.5328], ["C", 0.3333, 0.3333, 0.5328], ["C", 0.5, 0.6667, 0.5328], ["C", 0.5, 0.1667, 0.5328], ["C", 0.6667, 0.5, 0.5328], ["C", 0.8333, 0.8333, 0.5328], ["C", 0.6667, 1.0, 0.5328], ["C", 0.8333, 0.3333, 0.5328], ["C", 0.0, 0.6667, 0.5328], ["C", 0.0, 0.1667, 0.5328], ["Si", 0.1667, 0.5, 0.4913], ["Si", 0.3333, 0.8333, 0.4913], ["Si", 0.1667, 1.0, 0.4913], ["Si", 0.3333, 0.3333, 0.4913], ["Si", 0.5, 0.6667, 0.4913], ["Si", 0.5, 0.1667, 0.4913], ["Si", 0.6667, 0.5, 0.4913], ["Si", 0.8333, 0.8333, 0.4913], ["Si", 0.6667, 1.0, 0.4913], ["Si", 0.8333, 0.3333, 0.4913], ["Si", 0.0, 0.6667, 0.4913], ["Si", 0.0, 0.1667, 0.4913], ["C", 0.1667, 0.6667, 0.4774], ["C", 0.3333, 0.0, 0.4774], ["C", 0.1667, 0.1667, 0.4774], ["C", 0.3333, 0.5, 0.4774], ["C", 0.5, 0.8333, 0.4774], ["C", 0.5, 0.3333, 0.4774], ["C", 0.6667, 0.6667, 0.4774], ["C", 0.8333, 0.0, 0.4774], ["C", 0.6667, 0.1667, 0.4774], ["C", 0.8333, 0.5, 0.4774], ["C", 0.0, 0.8333, 0.4774], ["C", 0.0, 0.3333, 0.4774], ["Si", 0.1667, 0.6667, 0.4359], ["Si", 0.3333, 0.0, 0.4359], ["Si", 0.1667, 0.1667, 0.4359], ["Si", 0.3333, 0.5, 0.4359], ["Si", 0.5, 0.8333, 0.4359], ["Si", 0.5, 0.3333, 0.4359], ["Si", 0.6667, 0.6667, 0.4359], ["Si", 0.8333, 0.0, 0.4359], ["Si", 0.6667, 0.1667, 0.4359], ["Si", 0.8333, 0.5, 0.4359], ["Si", 0.0, 0.8333, 0.4359], ["Si", 0.0, 0.3333, 0.4359], ["C", 1.0, 0.5, 0.4223], ["C", 0.1667, 0.8333, 0.4223], ["C", 0.0, 0.0, 0.4223], ["C", 0.1667, 0.3333, 0.4223], ["C", 0.3333, 0.6667, 0.4223], ["C", 0.3333, 0.1667, 0.4223], ["C", 0.5, 0.5, 0.4223], ["C", 0.6667, 0.8333, 0.4223], ["C", 0.5, 1.0, 0.4223], ["C", 0.6667, 0.3333, 0.4223], ["C", 0.8333, 0.6667, 0.4223], ["C", 0.8333, 0.1667, 0.4223], ["Si", 1.0, 0.5, 0.3807], ["Si", 0.1667, 0.8333, 0.3807], ["Si", 0.0, 0.0, 0.3807], ["Si", 0.1667, 0.3333, 0.3807], ["Si", 0.3333, 0.6667, 0.3807], ["Si", 0.3333, 0.1667, 0.3807], ["Si", 0.5, 0.5, 0.3807], ["Si", 0.6667, 0.8333, 0.3807], ["Si", 0.5, 1.0, 0.3807], ["Si", 0.6667, 0.3333, 0.3807], ["Si", 0.8333, 0.6667, 0.3807], ["Si", 0.8333, 0.1667, 0.3807], ["C", 0.1667, 0.6667, 0.3668], ["C", 0.3333, 0.0, 0.3668], ["C", 0.1667, 0.1667, 0.3668], ["C", 0.3333, 0.5, 0.3668], ["C", 0.5, 0.8333, 0.3668], ["C", 0.5, 0.3333, 0.3668], ["C", 0.6667, 0.6667, 0.3668], ["C", 0.8333, 0.0, 0.3668], ["C", 0.6667, 0.1667, 0.3668], ["C", 0.8333, 0.5, 0.3668], ["C", 0.0, 0.8333, 0.3668], ["C", 0.0, 0.3333, 0.3668], ["H", 0.1667, 0.6667, 0.3433], ["H", 0.3333, 0.0, 0.3433], ["H", 0.1667, 0.1667, 0.3433], ["H", 0.3333, 0.5, 0.3433], ["H", 0.5, 0.8333, 0.3433], ["H", 0.5, 0.3333, 0.3433], ["H", 0.6667, 0.6667, 0.3433], ["H", 0.8333, 0.0, 0.3433], ["H", 0.6667, 0.1667, 0.3433], ["H", 0.8333, 0.5, 0.3433], ["H", 0.0, 0.8333, 0.3433], ["H", 0.0, 0.3333, 0.3433], ["Si", 0.9929, 0.4961, 0.9987], ["Si", 0.1687, 0.8343, 0.0001], ["Si", 0.0015, 0.0016, 0.0012], ["Si", 0.1567, 0.3303, 0.9994], ["Si", 0.3319, 0.6677, 0.002], ["Si", 0.3313, 0.1743, 0.9996], ["Si", 0.4985, 0.5024, 0.9996], ["Si", 0.6705, 0.8332, 0.9999], ["Si", 0.5005, 0.9995, 0.9988], ["Si", 0.6601, 0.3343, 0.999], ["Si", 0.8395, 0.6707, 0.9993], ["Si", 0.8284, 0.1672, 0.9987], ["C", 0.162, 0.6643, 0.0136], ["C", 0.3346, 0.0038, 0.0125], ["C", 0.1646, 0.1693, 0.0144], ["C", 0.3288, 0.4979, 0.0133], ["C", 0.5021, 0.8344, 0.0138], ["C", 0.4979, 0.3366, 0.0141], ["C", 0.669, 0.6669, 0.0132], ["C", 0.8332, 0.0022, 0.0134], ["C", 0.6633, 0.1675, 0.0129], ["C", 0.8304, 0.4998, 0.013], ["C", 0.0029, 0.8354, 0.0143], ["C", 0.994, 0.3326, 0.0135], ["Si", 0.1651, 0.6658, 0.0553], ["Si", 0.3338, 0.001, 0.0547], ["Si", 0.1665, 0.1674, 0.0554], ["Si", 0.3323, 0.499, 0.0551], ["Si", 0.5009, 0.834, 0.0553], ["Si", 0.4998, 0.334, 0.0552], ["Si", 0.6672, 0.6665, 0.055], ["Si", 0.8332, 0.0007, 0.0551], ["Si", 0.666, 0.1668, 0.0547], ["Si", 0.8328, 0.4998, 0.0548], ["Si", 0.0006, 0.8335, 0.0554], ["Si", 0.9988, 0.3332, 0.055], ["C", 0.1667, 0.5, 0.069], ["C", 0.3333, 0.8333, 0.069], ["C", 0.1667, 1.0, 0.069], ["C", 0.3333, 0.3333, 0.069], ["C", 0.5, 0.6667, 0.069], ["C", 0.5, 0.1667, 0.069], ["C", 0.6667, 0.5, 0.069], ["C", 0.8333, 0.8333, 0.069], ["C", 0.6667, 1.0, 0.069], ["C", 0.8333, 0.3333, 0.069], ["C", 0.0, 0.6667, 0.069], ["C", 0.0, 0.1667, 0.069], ["Si", 0.1667, 0.5, 0.1106], ["Si", 0.3333, 0.8333, 0.1106], ["Si", 0.1667, 1.0, 0.1106], ["Si", 0.3333, 0.3333, 0.1106], ["Si", 0.5, 0.6667, 0.1106], ["Si", 0.5, 0.1667, 0.1106], ["Si", 0.6667, 0.5, 0.1106], ["Si", 0.8333, 0.8333, 0.1106], ["Si", 0.6667, 1.0, 0.1106], ["Si", 0.8333, 0.3333, 0.1106], ["Si", 0.0, 0.6667, 0.1106], ["Si", 0.0, 0.1667, 0.1106], ["C", 0.1667, 0.6667, 0.1244], ["C", 0.3333, 0.0, 0.1244], ["C", 0.1667, 0.1667, 0.1244], ["C", 0.3333, 0.5, 0.1244], ["C", 0.5, 0.8333, 0.1244], ["C", 0.5, 0.3333, 0.1244], ["C", 0.6667, 0.6667, 0.1244], ["C", 0.8333, 0.0, 0.1244], ["C", 0.6667, 0.1667, 0.1244], ["C", 0.8333, 0.5, 0.1244], ["C", 0.0, 0.8333, 0.1244], ["C", 0.0, 0.3333, 0.1244], ["Si", 0.1667, 0.6667, 0.1659], ["Si", 0.3333, 0.0, 0.1659], ["Si", 0.1667, 0.1667, 0.1659], ["Si", 0.3333, 0.5, 0.1659], ["Si", 0.5, 0.8333, 0.1659], ["Si", 0.5, 0.3333, 0.1659], ["Si", 0.6667, 0.6667, 0.1659], ["Si", 0.8333, 0.0, 0.1659], ["Si", 0.6667, 0.1667, 0.1659], ["Si", 0.8333, 0.5, 0.1659], ["Si", 0.0, 0.8333, 0.1659], ["Si", 0.0, 0.3333, 0.1659], ["C", 1.0, 0.5, 0.1796], ["C", 0.1667, 0.8333, 0.1796], ["C", 0.0, 0.0, 0.1796], ["C", 0.1667, 0.3333, 0.1796], ["C", 0.3333, 0.6667, 0.1796], ["C", 0.3333, 0.1667, 0.1796], ["C", 0.5, 0.5, 0.1796], ["C", 0.6667, 0.8333, 0.1796], ["C", 0.5, 1.0, 0.1796], ["C", 0.6667, 0.3333, 0.1796], ["C", 0.8333, 0.6667, 0.1796], ["C", 0.8333, 0.1667, 0.1796], ["Si", 1.0, 0.5, 0.2212], ["Si", 0.1667, 0.8333, 0.2212], ["Si", 0.0, 0.0, 0.2212], ["Si", 0.1667, 0.3333, 0.2212], ["Si", 0.3333, 0.6667, 0.2212], ["Si", 0.3333, 0.1667, 0.2212], ["Si", 0.5, 0.5, 0.2212], ["Si", 0.6667, 0.8333, 0.2212], ["Si", 0.5, 1.0, 0.2212], ["Si", 0.6667, 0.3333, 0.2212], ["Si", 0.8333, 0.6667, 0.2212], ["Si", 0.8333, 0.1667, 0.2212], ["C", 0.1667, 0.6667, 0.235], ["C", 0.3333, 0.0, 0.235], ["C", 0.1667, 0.1667, 0.235], ["C", 0.3333, 0.5, 0.235], ["C", 0.5, 0.8333, 0.235], ["C", 0.5, 0.3333, 0.235], ["C", 0.6667, 0.6667, 0.235], ["C", 0.8333, 0.0, 0.235], ["C", 0.6667, 0.1667, 0.235], ["C", 0.8333, 0.5, 0.235], ["C", 0.0, 0.8333, 0.235], ["C", 0.0, 0.3333, 0.235], ["H", 0.1667, 0.6667, 0.2585], ["H", 0.3333, 0.0, 0.2585], ["H", 0.1667, 0.1667, 0.2585], ["H", 0.3333, 0.5, 0.2585], ["H", 0.5, 0.8333, 0.2585], ["H", 0.5, 0.3333, 0.2585], ["H", 0.6667, 0.6667, 0.2585], ["H", 0.8333, 0.0, 0.2585], ["H", 0.6667, 0.1667, 0.2585], ["H", 0.8333, 0.5, 0.2585], ["H", 0.0, 0.8333, 0.2585], ["H", 0.0, 0.3333, 0.2585], ["Sm", 0.836, 0.887, 0.7451], ["Sr", 0.7992, 0.4664, 0.6751], ["O", 0.1097, 0.7617, 0.6936], ["O", 0.8203, 0.8415, 0.6975], ["O", 0.6615, 0.8553, 0.6375], ["Sr", 0.5058, 0.9584, 0.7432], ["O", 0.9481, 0.1241, 0.7507], ["O", 0.4464, 0.9739, 0.8369], ["O", 0.3931, 0.1126, 0.7555], ["Sr", 0.6852, 0.612, 0.9291], ["Sm", 0.5145, 0.818, 0.9375], ["Sm", 0.0741, 0.9104, 0.8], ["O", 0.4935, 0.5073, 0.9636], ["O", 0.073, 0.712, 0.8154], ["O", 0.614, 0.631, 0.8501], ["Sm", 0.599, 0.7584, 0.6795], ["O", 0.5492, 0.845, 0.8892], ["Sm", 0.6652, 0.11, 0.6627], ["O", 0.1551, 0.1474, 0.9113], ["O", 0.4009, 0.5643, 0.6941], ["O", 0.8598, 0.8787, 0.9112], ["O", 0.1869, 0.3566, 0.6406], ["O", 0.0072, 0.0016, 0.9655], ["Sm", 0.2279, 0.8306, 0.8569], ["O", 0.5799, 0.1978, 0.8973], ["Sm", 0.7777, 0.3204, 0.9294], ["O", 0.1117, 0.959, 0.8495], ["O", 0.9987, 0.3886, 0.7938], ["O", 0.5459, 0.3311, 0.6961], ["O", 0.8159, 0.2465, 0.6975], ["O", 0.649, 0.334, 0.9633], ["Sm", 0.9698, 0.1639, 0.8025], ["O", 0.8019, 0.498, 0.8995], ["Sm", 0.6099, 0.3908, 0.8686], ["O", 0.8334, 0.6663, 0.6394], ["Sm", 0.2257, 0.1898, 0.8649], ["O", 0.5278, 0.9156, 0.6921], ["O", 0.2785, 0.7343, 0.7618], ["O", 0.1958, 0.1394, 0.6947], ["Sr", 0.8306, 0.4929, 0.7983], ["Sr", 0.6046, 0.7815, 0.8054], ["Sm", 0.0768, 0.6873, 0.7368], ["O", 0.8233, 0.1696, 0.9626], ["O", 0.5969, 0.7816, 0.7504], ["Sr", 0.9766, 0.3766, 0.8586], ["O", 0.4239, 0.4028, 0.8909], ["Sm", 0.1647, 0.6396, 0.9359], ["O", 0.6776, 0.8287, 0.9637], ["Sm", 0.6453, 0.0669, 0.8681], ["O", 0.1639, 0.8405, 0.638], ["O", 0.3143, 0.5772, 0.9151], ["O", 0.3291, 0.1948, 0.9643], ["O", 0.5126, 0.5243, 0.6393], ["Sm", 0.3569, 0.5738, 0.7411], ["Sm", 0.5354, 0.1712, 0.807], ["Sm", 0.9431, 0.1083, 0.9313], ["O", 0.1206, 0.4986, 0.7247], ["O", 0.8454, 0.164, 0.636], ["O", 0.134, 0.3185, 0.9633], ["O", 0.1757, 0.8304, 0.9638], ["Sr", 0.3826, 0.0692, 0.9306], ["Sm", 0.2044, 0.1344, 0.742], ["O", 0.5799, 0.3941, 0.7899], ["O", 0.333, 0.6783, 0.9663], ["O", 0.4167, 0.2501, 0.8375], ["O", 0.0002, 0.0063, 0.6379], ["Sm", 0.9848, 0.8399, 0.6666], ["O", 0.0468, 0.8805, 0.7514], ["Sm", 0.3819, 0.355, 0.6714], ["Sm", 0.0266, 0.8616, 0.9339], ["O", 0.7167, 0.3004, 0.8385], ["O", 0.7972, 0.055, 0.8363], ["Sm", 0.3649, 0.3617, 0.8], ["O", 0.6641, 0.3019, 0.6384], ["Sr", 0.33, 0.0095, 0.6738], ["O", 0.1442, 0.3009, 0.839], ["O", 0.2357, 0.6261, 0.8512], ["Sm", 0.3123, 0.3635, 0.935], ["Sm", 0.1946, 0.5974, 0.8025], ["O", 0.8462, 0.5006, 0.7429], ["O", 0.998, 0.5009, 0.6396], ["Sm", 0.9016, 0.3127, 0.7411], ["Sr", 0.8366, 0.8612, 0.8599], ["O", 0.1654, 0.1447, 0.7918], ["O", 0.4749, 0.9862, 0.6358], ["O", 0.3411, 0.1817, 0.6384], ["O", 0.8647, 0.6867, 0.9635], ["O", 0.5029, 0.9881, 0.9623], ["O", 0.1877, 0.8187, 0.9051], ["Sm", 0.5767, 0.334, 0.743], ["Sr", 0.0055, 0.1816, 0.674], ["O", 0.9841, 0.4886, 0.962], ["O", 0.3768, 0.5675, 0.7945], ["O", 0.8621, 0.8831, 0.7972], ["O", 0.8596, 0.2068, 0.8985], ["Sr", 0.2035, 0.6067, 0.6697], ["Sm", 0.4162, 0.608, 0.8723], ["O", 0.3635, 0.3699, 0.7494], ["O", 0.6822, 0.2033, 0.7674]]}, "structure_after_r2scan": {"lattice_angstrom": [[9.228, 5.328, 0.0], [-9.228, 5.328, 0.0], [0.0, 0.0, 45.533]], "sites_fractional": [["Si", 0.9968, 0.496, 0.6039], ["Si", 0.1659, 0.836, 0.6022], ["Si", 0.9991, 0.0017, 0.6021], ["Si", 0.1686, 0.3352, 0.6033], ["Si", 0.3341, 0.6673, 0.5927], ["Si", 0.3318, 0.1658, 0.6014], ["Si", 0.5063, 0.5045, 0.6028], ["Si", 0.6697, 0.8405, 0.6011], ["Si", 0.4902, 0.9961, 0.5995], ["Si", 0.6636, 0.3246, 0.6032], ["Si", 0.8322, 0.6656, 0.6038], ["Si", 0.8378, 0.1673, 0.5999], ["C", 0.1649, 0.666, 0.5887], ["C", 0.3285, 0.9998, 0.5864], ["C", 0.1663, 0.1688, 0.5883], ["C", 0.3361, 0.5002, 0.5883], ["C", 0.5002, 0.8338, 0.5864], ["C", 0.5011, 0.3347, 0.5888], ["C", 0.6689, 0.6707, 0.5888], ["C", 0.835, 0.0008, 0.5866], ["C", 0.6649, 0.1615, 0.5876], ["C", 0.8312, 0.4975, 0.5896], ["C", 0.9981, 0.8324, 0.5887], ["C", 0.0038, 0.3365, 0.588], ["Si", 0.1654, 0.6663, 0.5461], ["Si", 0.3319, 0.0005, 0.546], ["Si", 0.1658, 0.1667, 0.547], ["Si", 0.3337, 0.4989, 0.5459], ["Si", 0.5009, 0.8339, 0.545], ["Si", 0.5009, 0.3339, 0.5472], ["Si", 0.6679, 0.6673, 0.5471], ["Si", 0.8341, 0.9997, 0.5461], ["Si", 0.6662, 0.1661, 0.5465], ["Si", 0.8325, 0.499, 0.5476], ["Si", 0.9994, 0.8335, 0.5472], ["Si", 0.0006, 0.3337, 0.5468], ["C", 0.1667, 0.5, 0.5328], ["C", 0.3333, 0.8333, 0.5328], ["C", 0.1667, 1.0, 0.5328], ["C", 0.3333, 0.3333, 0.5328], ["C", 0.5, 0.6667, 0.5328], ["C", 0.5, 0.1667, 0.5328], ["C", 0.6667, 0.5, 0.5328], ["C", 0.8333, 0.8333, 0.5328], ["C", 0.6667, 1.0, 0.5328], ["C", 0.8333, 0.3333, 0.5328], ["C", 0.0, 0.6667, 0.5328], ["C", 0.0, 0.1667, 0.5328], ["Si", 0.1667, 0.5, 0.4913], ["Si", 0.3333, 0.8333, 0.4913], ["Si", 0.1667, 1.0, 0.4913], ["Si", 0.3333, 0.3333, 0.4913], ["Si", 0.5, 0.6667, 0.4913], ["Si", 0.5, 0.1667, 0.4913], ["Si", 0.6667, 0.5, 0.4913], ["Si", 0.8333, 0.8333, 0.4913], ["Si", 0.6667, 1.0, 0.4913], ["Si", 0.8333, 0.3333, 0.4913], ["Si", 0.0, 0.6667, 0.4913], ["Si", 0.0, 0.1667, 0.4913], ["C", 0.1667, 0.6667, 0.4774], ["C", 0.3333, 0.0, 0.4774], ["C", 0.1667, 0.1667, 0.4774], ["C", 0.3333, 0.5, 0.4774], ["C", 0.5, 0.8333, 0.4774], ["C", 0.5, 0.3333, 0.4774], ["C", 0.6667, 0.6667, 0.4774], ["C", 0.8333, 0.0, 0.4774], ["C", 0.6667, 0.1667, 0.4774], ["C", 0.8333, 0.5, 0.4774], ["C", 0.0, 0.8333, 0.4774], ["C", 0.0, 0.3333, 0.4774], ["Si", 0.1667, 0.6667, 0.4359], ["Si", 0.3333, 0.0, 0.4359], ["Si", 0.1667, 0.1667, 0.4359], ["Si", 0.3333, 0.5, 0.4359], ["Si", 0.5, 0.8333, 0.4359], ["Si", 0.5, 0.3333, 0.4359], ["Si", 0.6667, 0.6667, 0.4359], ["Si", 0.8333, 0.0, 0.4359], ["Si", 0.6667, 0.1667, 0.4359], ["Si", 0.8333, 0.5, 0.4359], ["Si", 0.0, 0.8333, 0.4359], ["Si", 0.0, 0.3333, 0.4359], ["C", 1.0, 0.5, 0.4223], ["C", 0.1667, 0.8333, 0.4223], ["C", 0.0, 0.0, 0.4223], ["C", 0.1667, 0.3333, 0.4223], ["C", 0.3333, 0.6667, 0.4223], ["C", 0.3333, 0.1667, 0.4223], ["C", 0.5, 0.5, 0.4223], ["C", 0.6667, 0.8333, 0.4223], ["C", 0.5, 1.0, 0.4223], ["C", 0.6667, 0.3333, 0.4223], ["C", 0.8333, 0.6667, 0.4223], ["C", 0.8333, 0.1667, 0.4223], ["Si", 1.0, 0.5, 0.3807], ["Si", 0.1667, 0.8333, 0.3807], ["Si", 0.0, 0.0, 0.3807], ["Si", 0.1667, 0.3333, 0.3807], ["Si", 0.3333, 0.6667, 0.3807], ["Si", 0.3333, 0.1667, 0.3807], ["Si", 0.5, 0.5, 0.3807], ["Si", 0.6667, 0.8333, 0.3807], ["Si", 0.5, 1.0, 0.3807], ["Si", 0.6667, 0.3333, 0.3807], ["Si", 0.8333, 0.6667, 0.3807], ["Si", 0.8333, 0.1667, 0.3807], ["C", 0.1667, 0.6667, 0.3668], ["C", 0.3333, 0.0, 0.3668], ["C", 0.1667, 0.1667, 0.3668], ["C", 0.3333, 0.5, 0.3668], ["C", 0.5, 0.8333, 0.3668], ["C", 0.5, 0.3333, 0.3668], ["C", 0.6667, 0.6667, 0.3668], ["C", 0.8333, 0.0, 0.3668], ["C", 0.6667, 0.1667, 0.3668], ["C", 0.8333, 0.5, 0.3668], ["C", 0.0, 0.8333, 0.3668], ["C", 0.0, 0.3333, 0.3668], ["H", 0.1667, 0.6667, 0.3433], ["H", 0.3333, 0.0, 0.3433], ["H", 0.1667, 0.1667, 0.3433], ["H", 0.3333, 0.5, 0.3433], ["H", 0.5, 0.8333, 0.3433], ["H", 0.5, 0.3333, 0.3433], ["H", 0.6667, 0.6667, 0.3433], ["H", 0.8333, 0.0, 0.3433], ["H", 0.6667, 0.1667, 0.3433], ["H", 0.8333, 0.5, 0.3433], ["H", 0.0, 0.8333, 0.3433], ["H", 0.0, 0.3333, 0.3433], ["Si", 0.9905, 0.4923, 1.0], ["Si", 0.1676, 0.8298, 0.0002], ["Si", 0.0047, 0.9991, 0.0021], ["Si", 0.1585, 0.3309, 0.0004], ["Si", 0.3304, 0.665, 0.0022], ["Si", 0.3333, 0.1697, 0.0003], ["Si", 0.4985, 0.5038, 0.9992], ["Si", 0.6755, 0.8367, 0.0008], ["Si", 0.5044, 0.9954, 0.9981], ["Si", 0.6611, 0.3351, 0.9998], ["Si", 0.8391, 0.6686, 0.0002], ["Si", 0.8327, 0.1666, 0.0008], ["C", 0.1616, 0.6616, 0.014], ["C", 0.3364, 0.9998, 0.0121], ["C", 0.1674, 0.1684, 0.0145], ["C", 0.3303, 0.4979, 0.0138], ["C", 0.5028, 0.8315, 0.0137], ["C", 0.4979, 0.3366, 0.0139], ["C", 0.669, 0.6667, 0.0132], ["C", 0.8374, 0.0025, 0.0146], ["C", 0.6645, 0.1666, 0.0129], ["C", 0.8299, 0.4985, 0.014], ["C", 0.0033, 0.8326, 0.0149], ["C", 0.996, 0.332, 0.0148], ["Si", 0.1649, 0.6652, 0.0554], ["Si", 0.3343, 0.0001, 0.0546], ["Si", 0.1669, 0.1673, 0.0555], ["Si", 0.3327, 0.499, 0.0553], ["Si", 0.5008, 0.8334, 0.0552], ["Si", 0.4997, 0.3344, 0.0552], ["Si", 0.6669, 0.6662, 0.055], ["Si", 0.8341, 0.0006, 0.0556], ["Si", 0.6657, 0.1665, 0.0548], ["Si", 0.8326, 0.4996, 0.0552], ["Si", 0.0007, 0.8329, 0.0557], ["Si", 0.9992, 0.3331, 0.0556], ["C", 0.1667, 0.5, 0.069], ["C", 0.3333, 0.8333, 0.069], ["C", 0.1667, 1.0, 0.069], ["C", 0.3333, 0.3333, 0.069], ["C", 0.5, 0.6667, 0.069], ["C", 0.5, 0.1667, 0.069], ["C", 0.6667, 0.5, 0.069], ["C", 0.8333, 0.8333, 0.069], ["C", 0.6667, 1.0, 0.069], ["C", 0.8333, 0.3333, 0.069], ["C", 0.0, 0.6667, 0.069], ["C", 0.0, 0.1667, 0.069], ["Si", 0.1667, 0.5, 0.1106], ["Si", 0.3333, 0.8333, 0.1106], ["Si", 0.1667, 1.0, 0.1106], ["Si", 0.3333, 0.3333, 0.1106], ["Si", 0.5, 0.6667, 0.1106], ["Si", 0.5, 0.1667, 0.1106], ["Si", 0.6667, 0.5, 0.1106], ["Si", 0.8333, 0.8333, 0.1106], ["Si", 0.6667, 1.0, 0.1106], ["Si", 0.8333, 0.3333, 0.1106], ["Si", 0.0, 0.6667, 0.1106], ["Si", 0.0, 0.1667, 0.1106], ["C", 0.1667, 0.6667, 0.1244], ["C", 0.3333, 0.0, 0.1244], ["C", 0.1667, 0.1667, 0.1244], ["C", 0.3333, 0.5, 0.1244], ["C", 0.5, 0.8333, 0.1244], ["C", 0.5, 0.3333, 0.1244], ["C", 0.6667, 0.6667, 0.1244], ["C", 0.8333, 0.0, 0.1244], ["C", 0.6667, 0.1667, 0.1244], ["C", 0.8333, 0.5, 0.1244], ["C", 0.0, 0.8333, 0.1244], ["C", 0.0, 0.3333, 0.1244], ["Si", 0.1667, 0.6667, 0.1659], ["Si", 0.3333, 0.0, 0.1659], ["Si", 0.1667, 0.1667, 0.1659], ["Si", 0.3333, 0.5, 0.1659], ["Si", 0.5, 0.8333, 0.1659], ["Si", 0.5, 0.3333, 0.1659], ["Si", 0.6667, 0.6667, 0.1659], ["Si", 0.8333, 0.0, 0.1659], ["Si", 0.6667, 0.1667, 0.1659], ["Si", 0.8333, 0.5, 0.1659], ["Si", 0.0, 0.8333, 0.1659], ["Si", 0.0, 0.3333, 0.1659], ["C", 1.0, 0.5, 0.1796], ["C", 0.1667, 0.8333, 0.1796], ["C", 0.0, 0.0, 0.1796], ["C", 0.1667, 0.3333, 0.1796], ["C", 0.3333, 0.6667, 0.1796], ["C", 0.3333, 0.1667, 0.1796], ["C", 0.5, 0.5, 0.1796], ["C", 0.6667, 0.8333, 0.1796], ["C", 0.5, 1.0, 0.1796], ["C", 0.6667, 0.3333, 0.1796], ["C", 0.8333, 0.6667, 0.1796], ["C", 0.8333, 0.1667, 0.1796], ["Si", 1.0, 0.5, 0.2212], ["Si", 0.1667, 0.8333, 0.2212], ["Si", 0.0, 0.0, 0.2212], ["Si", 0.1667, 0.3333, 0.2212], ["Si", 0.3333, 0.6667, 0.2212], ["Si", 0.3333, 0.1667, 0.2212], ["Si", 0.5, 0.5, 0.2212], ["Si", 0.6667, 0.8333, 0.2212], ["Si", 0.5, 1.0, 0.2212], ["Si", 0.6667, 0.3333, 0.2212], ["Si", 0.8333, 0.6667, 0.2212], ["Si", 0.8333, 0.1667, 0.2212], ["C", 0.1667, 0.6667, 0.235], ["C", 0.3333, 0.0, 0.235], ["C", 0.1667, 0.1667, 0.235], ["C", 0.3333, 0.5, 0.235], ["C", 0.5, 0.8333, 0.235], ["C", 0.5, 0.3333, 0.235], ["C", 0.6667, 0.6667, 0.235], ["C", 0.8333, 0.0, 0.235], ["C", 0.6667, 0.1667, 0.235], ["C", 0.8333, 0.5, 0.235], ["C", 0.0, 0.8333, 0.235], ["C", 0.0, 0.3333, 0.235], ["H", 0.1667, 0.6667, 0.2585], ["H", 0.3333, 0.0, 0.2585], ["H", 0.1667, 0.1667, 0.2585], ["H", 0.3333, 0.5, 0.2585], ["H", 0.5, 0.8333, 0.2585], ["H", 0.5, 0.3333, 0.2585], ["H", 0.6667, 0.6667, 0.2585], ["H", 0.8333, 0.0, 0.2585], ["H", 0.6667, 0.1667, 0.2585], ["H", 0.8333, 0.5, 0.2585], ["H", 0.0, 0.8333, 0.2585], ["H", 0.0, 0.3333, 0.2585], ["Sm", 0.817, 0.8501, 0.7454], ["Sr", 0.8071, 0.4505, 0.6732], ["O", 0.128, 0.7573, 0.6947], ["O", 0.7994, 0.7741, 0.6988], ["O", 0.662, 0.8643, 0.6362], ["Sr", 0.4876, 0.9238, 0.7403], ["O", 0.9468, 0.094, 0.7494], ["O", 0.4339, 0.9112, 0.8323], ["O", 0.3783, 0.0776, 0.7589], ["Sr", 0.6886, 0.5533, 0.9309], ["Sm", 0.5124, 0.76, 0.9366], ["Sm", 0.0597, 0.8785, 0.8009], ["O", 0.4927, 0.5175, 0.9625], ["O", 0.0532, 0.6729, 0.8152], ["O", 0.6115, 0.5692, 0.8533], ["Sm", 0.599, 0.7147, 0.6735], ["O", 0.5358, 0.7974, 0.8863], ["Sm", 0.6568, 0.0749, 0.6614], ["O", 0.12, 0.0914, 0.9124], ["O", 0.393, 0.5339, 0.6926], ["O", 0.8126, 0.8104, 0.9128], ["O", 0.1904, 0.3534, 0.639], ["O", 0.0162, 0.9937, 0.9666], ["Sm", 0.2157, 0.7991, 0.8576], ["O", 0.5593, 0.1603, 0.8986], ["Sm", 0.7584, 0.276, 0.9319], ["O", 0.0755, 0.9094, 0.8518], ["O", 0.9898, 0.3611, 0.7901], ["O", 0.5109, 0.2573, 0.6954], ["O", 0.8099, 0.2271, 0.6955], ["O", 0.6495, 0.3427, 0.9639], ["Sm", 0.9523, 0.1371, 0.8042], ["O", 0.819, 0.4555, 0.8978], ["Sm", 0.5944, 0.351, 0.8673], ["O", 0.8275, 0.6645, 0.6399], ["Sm", 0.1956, 0.1474, 0.8654], ["O", 0.5122, 0.869, 0.6902], ["O", 0.2719, 0.6997, 0.7627], ["O", 0.1674, 0.1002, 0.6926], ["Sr", 0.8211, 0.4583, 0.7992], ["Sr", 0.5909, 0.7831, 0.8064], ["Sm", 0.07, 0.6611, 0.7375], ["O", 0.8301, 0.1641, 0.9649], ["O", 0.5749, 0.7549, 0.7528], ["Sr", 0.9539, 0.3573, 0.8643], ["O", 0.3922, 0.349, 0.8886], ["Sm", 0.1506, 0.6044, 0.9348], ["O", 0.6992, 0.8505, 0.9649], ["Sm", 0.6289, 0.0269, 0.8684], ["O", 0.1621, 0.8294, 0.6377], ["O", 0.3077, 0.5405, 0.9145], ["O", 0.3351, 0.1824, 0.9646], ["O", 0.5098, 0.5164, 0.6387], ["Sm", 0.3503, 0.5505, 0.7389], ["Sm", 0.5158, 0.1198, 0.8048], ["Sm", 0.8912, 0.0425, 0.9339], ["O", 0.1147, 0.4748, 0.7199], ["O", 0.8517, 0.1696, 0.6351], ["O", 0.1381, 0.3277, 0.9648], ["O", 0.1718, 0.8183, 0.9641], ["Sr", 0.369, 0.0307, 0.9333], ["Sm", 0.1881, 0.1061, 0.7421], ["O", 0.5749, 0.3577, 0.7911], ["O", 0.3253, 0.6681, 0.9663], ["O", 0.3939, 0.1895, 0.8377], ["O", 0.9936, 0.0043, 0.6377], ["Sm", 0.9955, 0.8451, 0.6686], ["O", 0.0368, 0.8538, 0.751], ["Sm", 0.3724, 0.3266, 0.67], ["Sm", 0.0241, 0.8459, 0.9319], ["O", 0.7082, 0.2567, 0.8376], ["O", 0.7721, 0.0008, 0.8357], ["Sm", 0.3648, 0.336, 0.8023], ["O", 0.6566, 0.2955, 0.6382], ["Sr", 0.3335, 0.9983, 0.6737], ["O", 0.1165, 0.274, 0.8412], ["O", 0.1923, 0.5811, 0.856], ["Sm", 0.2962, 0.3285, 0.9353], ["Sm", 0.1838, 0.5629, 0.8052], ["O", 0.8319, 0.4689, 0.7428], ["O", 0.0033, 0.4989, 0.6394], ["Sm", 0.8983, 0.2829, 0.7401], ["Sr", 0.8085, 0.8078, 0.8611], ["O", 0.1525, 0.1201, 0.7939], ["O", 0.462, 0.9714, 0.6342], ["O", 0.3301, 0.1597, 0.6367], ["O", 0.8603, 0.6787, 0.9646], ["O", 0.5156, 0.9789, 0.9618], ["O", 0.1905, 0.7997, 0.9057], ["Sm", 0.5735, 0.3016, 0.7425], ["Sr", 0.0113, 0.1954, 0.6722], ["O", 0.9696, 0.4744, 0.9638], ["O", 0.3844, 0.5511, 0.8099], ["O", 0.8407, 0.8403, 0.7968], ["O", 0.8345, 0.1571, 0.8985], ["Sr", 0.2155, 0.6129, 0.6684], ["Sm", 0.3953, 0.5585, 0.8687], ["O", 0.3576, 0.3487, 0.7512], ["O", 0.6715, 0.16, 0.7645]]}, "definitions": "The barrier for holes is the channel's valence edge less the insulator's, and that for electrons is the insulator's conduction edge less the channel's. By our own rule, the glass's valence edge passes over one filled level for every 20 anions, which in oxides usually puts it 0.2 to 0.7 eV under the highest, and with nitrogen can put it further. Its conduction edge passes over up to as many empty levels that are spread over fewer than ten atoms.", "run_times": ["r²SCAN and HSE06 on the channel's crystal in our DFT code (8 atoms): 8 s on 16 vCPUs (Intel Xeon).", "melt, quench and vibrations of the glass with PET-MAD, 6 runs (94 atoms): 1,532 to 1,611 s each on 4 vCPUs (AMD EPYC).", "r²SCAN relaxation of the glass in our DFT code, 6 runs (94 atoms): 260 to 759 s each on 16 vCPUs (Intel Xeon).", "levels of the glass in our DFT code, once with HSE06 and twice with dielectric-dependent PBE0, 6 runs (94 atoms): 400 to 772 s each on 16 vCPUs (Intel Xeon).", "melt and quench of the insulator on the channel with PET-MAD, 10 runs (267 atoms): 1,070 to 1,434 s each on 16 vCPUs (AMD EPYC).", "r²SCAN relaxation of the stack in our DFT code, 10 runs (363 atoms): 288 to 901 s each on 16 vCPUs (Intel Xeon)."]}